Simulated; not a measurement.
{"formula": "GeSe", "space_group": "P6_3mc", "property": "Seebeck coefficient against doping and temperature", "of": {"carriers": "holes"}, "method": {"name": "Boltzmann equation at a constant relaxation time, on r²SCAN's bands with spin–orbit coupling and without rVV10", "program": "The DFT code and BoltzTraP2 26.3.1", "known_error": "In our tests on six undoped semimetals at 300 K, it had the wrong sign in four, and missed the measured coefficients by 9 to 177 μV/K. In later tests with the DFT code on ScAs and WSi₂, whose bands overlap by over 1 eV, it had the right signs, and missed their small coefficients by up to 7 μV/K. In our tests on 18 doped crystals with gaps under 1 eV in r²SCAN, it missed 76 measured coefficients by 24 μV/K in the median, and nine in ten by under 100. Our checks add no k-points between the lines that a note describes, so a value can occasionally be off by several times what they show, above all where many bands cross near an edge, as in a supercell."}, "notes": ["Each mass is that of one parabolic band with as many holes and the same conductivity or Seebeck coefficient. Those are of the holes alone, and count the undoped crystal's own among them.", "The values without an axis are for grains of all orientations side by side.", "While one sign of carrier conducts, the coefficient depends on how the relaxation time changes with energy, and not on its length. The second set of values has scattering in proportion to the density of states, which in doped crystals missed measurements by more, nearly always falling short, and sometimes had the wrong sign.", "Doping only moves the Fermi level in the static crystal's bands, which is crude at 10²¹ per cm³. Phonon drag and polarons are left out, and whether the crystal can be so doped or so heated isn't calculated."], "caution": "Some of these results are doubtful; see the notes after them.", "values": {"net_doping_per_cm3": [1e+18, 1e+19, 1e+20, 1e+21], "seebeck_coefficient_microvolt_per_K": {"300 K": [-95, 127, 78, null], "600 K": [-94, -53, 114, null], "900 K": [-86, -70, 67, null]}, "seebeck_coefficient_with_scattering_by_density_of_states_microvolt_per_K": {"300 K": [75, 179, 61, null], "600 K": [62, 85, 100, null], "900 K": [64, 71, 97, null]}, "seebeck_coefficient_by_axis_microvolt_per_K": {"a": {"300 K": [-161, 99, 88, null], "600 K": [-129, -88, 119, null], "900 K": [-114, -98, 59, null]}, "c": {"300 K": [47, 166, 60, null], "600 K": [7, 39, 102, null], "900 K": [11, 22, 89, null]}}, "conductivity_over_relaxation_time_1e18_per_ohm_m_s": {"300 K": [0.56, 0.72, 5.9, null], "600 K": [3.3, 3.2, 6.3, null], "900 K": [7.4, 7.3, 8.4, null]}, "conductivity_over_relaxation_time_by_axis_1e18_per_ohm_m_s": {"a": {"300 K": [0.57, 0.63, 5.8, null], "600 K": [3.7, 3.5, 6.4, null], "900 K": [8.6, 8.4, 9.2, null]}, "c": {"300 K": [0.53, 0.9, 6.2, null], "600 K": [2.5, 2.6, 6.0, null], "900 K": [5.0, 5.0, 6.8, null]}}, "undoped_seebeck_coefficient_microvolt_per_K": {"300 K": -128, "600 K": -98, "900 K": -88}, "undoped_seebeck_coefficient_with_scattering_by_density_of_states_microvolt_per_K": {"300 K": 47, "600 K": 59, "900 K": 63}, "undoped_seebeck_coefficient_by_axis_microvolt_per_K": {"a": {"300 K": -190, "600 K": -134, "900 K": -116}, "c": {"300 K": 17, "600 K": 4, "900 K": 9}}, "undoped_conductivity_over_relaxation_time_1e18_per_ohm_m_s": {"300 K": 0.58, "600 K": 3.3, "900 K": 7.4}, "undoped_conductivity_over_relaxation_time_by_axis_1e18_per_ohm_m_s": {"a": {"300 K": 0.6, "600 K": 3.7, "900 K": 8.6}, "c": {"300 K": 0.52, "600 K": 2.5, "900 K": 5.0}}, "undoped_carriers_of_each_sign_per_cm3": {"300 K": 4e+18, "600 K": 2.4e+19, "900 K": 5.5e+19}, "fermi_level_below_the_valence_band_top_eV": {"300 K": [-0.03, -0.01, 0.11, null], "600 K": [-0.02, -0.01, 0.1, null], "900 K": [0.01, 0.01, 0.09, null]}, "conductivity_mass_in_electron_masses": {"300 K": [0.53, 0.52, 0.48, null], "600 K": [0.49, 0.49, 0.48, null], "900 K": [0.48, 0.48, 0.48, null]}, "seebeck_mass_in_electron_masses": {"300 K": [0.7, 0.69, 0.59, null], "600 K": [0.62, 0.61, 0.58, null], "900 K": [0.59, 0.58, 0.58, null]}, "highest_power_factor_over_relaxation_time_1e10_W_per_m_K2_s": {"300 K": 4.2, "600 K": 9.8, "900 K": 17}, "doping_at_that_power_factor_per_cm3": {"300 K": 5e+19, "600 K": 2e+20, "900 K": 5e+20}, "seebeck_coefficient_at_that_power_factor_microvolt_per_K": {"300 K": 121, "600 K": 94, "900 K": 80}, "with_a_coefficient_of_at_least_100_microvolt_per_K": {"highest_power_factor_over_relaxation_time_1e10_W_per_m_K2_s": {"600 K": 9.7, "900 K": 15}, "doping_at_that_power_factor_per_cm3": {"600 K": 2e+20, "900 K": 3e+20}, "seebeck_coefficient_at_that_power_factor_microvolt_per_K": {"600 K": 101, "900 K": 100}}, "gap_of_these_bands_eV": 0.09}, "structure": {"cell": {"a": 3.753, "c": 15.551}, "sites": [["Ge", "2a", 0, 0, 0], ["Ge", "2b", "1/3", "2/3", 0.1247], ["Se", "2b", "1/3", "2/3", 0.414], ["Se", "2b", "1/3", "2/3", 0.7108]], "relaxed_in": "r²SCAN+rVV10", "starting_structure": "a calculated one from the Open Quantum Materials Database"}, "ground_state": {"method": "r²SCAN+rVV10", "program": "dft", "energy_above_hull_meV_per_atom": 0, "magnetic_order": "none"}, "notes_on_the_results": {"notes": ["The undoped crystal's own electrons and holes change the coefficient by 10 μV/K or more up to 10¹⁹ per cm³ at 300 K, up to 10²⁰ at 600 K and up to 10²⁰ at 900 K, and the second set's often at heavier doping and lower temperature too. Those values, of which some even have their sign reversed, hang on the gap, and on giving electrons and holes the same relaxation time. r²SCAN usually makes a gap too narrow. HSE06 gives these bands a gap of 0.21 eV.", "The bands have a gap of 0.09 eV, against a gap of 0.11 eV without spin–orbit coupling. A narrow gap or an overlap can change much with the method, and these results with it.", "The sums count the calculated bands' states within 1.2 eV of the band edges, with BoltzTraP2's limit on the Fermi function's argument (fd._FD_XMAX) set to 60. For the second set, our script finds the mean squared velocity at each energy in bins of 0.005 meV, on up to eight randomly shifted k-meshes.", "BoltzTraP2 interpolated the bands from 282 k-points that symmetry leaves distinct, and misses further points near the edges by about 1 meV. The crystal's lattice planes lie up to 15.6 Å apart, so each k-point near a band edge was put on a line of 12 across the zone, at right angles to those planes. As a check, the sums were repeated with lines of half as many, and with a Fourier series that is smoother from one line to the next, and on a coarser mesh of the interpolated bands, each time with other random shifts. That changes the given tables of Seebeck coefficients and conductivities by 4% or less, with a coefficient's size taken as at least 86 μV/K and at most 500.", "The undoped values hang on the gap, and the coefficient above all on the assumption that electrons and holes have the same relaxation time. At 300, 600 and 900 K the two sets disagree even in its sign, so the bands alone don't settle it.", "A null Seebeck coefficient at one doping is where the Fermi level would lie over 0.5 eV beyond the gap, which wasn't calculated.", "The highest power factor is sought among the dopings of 10¹⁷ to 10²¹ per cm³ that give the coefficient the carriers' own sign, and leave the Fermi level within 0.5 eV of the gap. At 600 and 900 K its coefficient is under 100 μV/K in size, so the carriers' own conduction of heat would leave a poor thermoelectric.", "The remaining notes are on the crystal's structure and ground state.", "In r²SCAN+rVV10, a gap as narrow as this crystal's is often half the real one, or less."]}, "run_times": {"this_property": ["r²SCAN single point, 2 runs (8 atoms): 5 s (72 k-points) and 11 s (300 k-points) on 4 vCPUs.", "r²SCAN single point with band energies, 3 runs (8 atoms, 128 k-points): from 6 s (bands at 13 k-points) to 20 s (bands at 78 k-points) on 4 vCPUs (AMD EPYC), summing to 37 s.", "r²SCAN+SOC single point with band energies, 3 runs (8 atoms, 128 k-points): from 14 s (bands at 28 k-points) to 35 s (bands at 94 k-points) on 16 vCPUs (AMD EPYC), summing to 78 s.", "r²SCAN+SOC single point with band energies (8 atoms, 128 k-points, bands at 119 k-points): 3.4 min on 4 vCPUs (Intel Xeon).", "BoltzTraP2, band interpolation and Boltzmann transport, 4 runs (8 atoms, 16 bands): from 21 s to 65 s (both of those: 282 irreducible k-points) on 4 vCPUs (Intel Xeon), summing to 2.4 min.", "Together these used 47 vCPU-minutes."]}}